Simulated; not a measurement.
{"formula": "Rb2Sr(SeO4)2", "space_group": "R-3m", "property": "Seebeck coefficient against doping and temperature", "of": {"carriers": "holes"}, "method": {"name": "Boltzmann equation at a constant relaxation time, on r²SCAN's bands with spin–orbit coupling", "program": "The DFT code and BoltzTraP2 26.3.1", "known_error": "In our only tests with gaps over 1 eV in r²SCAN, on three oxides and TiCoSb, whose gaps reach 2.2 eV, it fell short of all 14 measured coefficients, typically by a third."}, "notes": ["BoltzTraP2 interpolated the bands from 68 k-points that symmetry leaves distinct, and misses further points near the edges by about 1 meV.", "Each mass is that of one parabolic band with as many holes and the same conductivity or Seebeck coefficient.", "The values without an axis are for grains of all orientations side by side.", "While one sign of carrier conducts, the coefficient depends on how the relaxation time changes with energy, and not on its length. The second set of values has scattering in proportion to the density of states, which in doped crystals missed measurements by more, nearly always falling short, and sometimes had the wrong sign.", "Doping only moves the Fermi level in the static crystal's bands, which is crude at 10²¹ per cm³. Phonon drag and polarons are left out, and whether the crystal can be so doped or so heated isn't calculated.", "The remaining notes are on the crystal's structure and ground state.", "The gap in r²SCAN is typically 20 to 30% too narrow, by our tests."], "caution": "Some of these results are doubtful; see the notes after them.", "structure": {"cell": {"a": 5.756, "c": 22.013}, "sites": [["Rb", "6c", 0, 0, 0.1985], ["Sr", "3a", 0, 0, 0], ["Se", "6c", 0, 0, 0.3974], ["O", "6c", 0, 0, 0.323], ["O", "18h", 0.1564, 0.8436, 0.5778]], "relaxed_in": "r²SCAN", "starting_structure": "a calculated one from the Materials Cloud three-dimensional crystals database, as copied in the data set Massive Atomic Diversity"}, "values": {"net_doping_per_cm3": [1e+18, 1e+19, 1e+20, 1e+21], "seebeck_coefficient_microvolt_per_K": {"300 K": [785, 587, 390, 206], "600 K": [867, 669, 471, 274], "900 K": [906, 708, 510, 312]}, "seebeck_coefficient_with_scattering_by_density_of_states_microvolt_per_K": {"300 K": [699, 501, 306, 133], "600 K": [812, 613, 416, 224], "900 K": [882, 684, 486, 292]}, "seebeck_coefficient_by_axis_microvolt_per_K": {"a": {"300 K": [783, 584, 388, 203], "600 K": [864, 666, 468, 271], "900 K": [905, 706, 508, 310]}, "c": {"300 K": [825, 627, 432, 262], "600 K": [906, 708, 510, 312], "900 K": [924, 725, 527, 328]}}, "conductivity_over_relaxation_time_1e18_per_ohm_m_s": {"300 K": [0.0031, 0.031, 0.31, 2.9], "600 K": [0.0021, 0.021, 0.21, 2.0], "900 K": [0.0015, 0.015, 0.15, 1.5]}, "conductivity_over_relaxation_time_by_axis_1e18_per_ohm_m_s": {"a": {"300 K": [0.0044, 0.044, 0.44, 4.1], "600 K": [0.0029, 0.029, 0.29, 2.8], "900 K": [0.0021, 0.021, 0.21, 2.0]}, "c": {"300 K": [0.00049, 0.0049, 0.049, 0.48], "600 K": [0.00049, 0.0049, 0.049, 0.49], "900 K": [0.00041, 0.0041, 0.041, 0.4]}}, "fermi_level_below_the_valence_band_top_eV": {"300 K": [-0.17, -0.11, -0.05, 0.02], "600 K": [-0.41, -0.29, -0.17, -0.05], "900 K": [-0.67, -0.49, -0.31, -0.13]}, "conductivity_mass_in_electron_masses": {"300 K": [9.0, 9.0, 9.1, 9.8], "600 K": [13, 13, 13, 14], "900 K": [18, 18, 18, 19]}, "seebeck_mass_in_electron_masses": {"300 K": [9.5, 9.6, 9.6, 10], "600 K": [9.0, 9.0, 9.0, 8.9], "900 K": [8.2, 8.2, 8.2, 8.1]}, "highest_power_factor_over_relaxation_time_1e10_W_per_m_K2_s": {"300 K": 12, "600 K": 15, "900 K": 15}, "doping_at_that_power_factor_per_cm3": {"300 K": 1e+21, "600 K": 1e+21, "900 K": 1e+21}, "seebeck_coefficient_at_that_power_factor_microvolt_per_K": {"300 K": 206, "600 K": 274, "900 K": 312}, "gap_of_these_bands_eV": 4.79}, "ground_state": {"method": "r²SCAN", "program": "dft", "energy_above_hull_meV_per_atom": 0, "magnetic_order": "none"}, "notes_on_the_results": {"notes": ["The holes are so heavy that they may hop rather than move in bands, which the calculation assumes.", "The bands have a gap of 4.79 eV, against a gap of 4.79 eV without spin–orbit coupling.", "Within 0.3 eV of their top, the valence bands have maxima at Γ (one valley), at the zone-boundary point k = (0, 0, 1.5) (one valley, 0.04 eV lower), at the zone-boundary point k = (0, 0, 1.5) (one valley, 0.07 eV lower) and at the zone-boundary point k = (0, 0, 1.5) (one valley, 0.08 eV lower). Here k is in the reciprocal axes of the conventional cell. Valleys with a barrier of under 15 meV between them count as one.", "The highest power factor is sought among the dopings of 10¹⁷ to 10²¹ per cm³ that give the coefficient the carriers' own sign, and leave the Fermi level within 0.5 eV of the gap. At 300, 600 and 900 K it is still rising at one of those limits."]}, "run_times": {"this_property": ["r²SCAN+SOC single point with band energies, 3 runs (13 atoms, 49 k-points): from 8 s (bands at 28 k-points) to 15 s (bands at 44 k-points) on 16 vCPUs (AMD EPYC), summing to 32 s.", "BoltzTraP2, band interpolation and Boltzmann transport (13 atoms, 11 bands, 68 irreducible k-points): 4 s on 4 vCPUs (Intel Xeon).", "BoltzTraP2, band interpolation and search for valleys (13 atoms, 11 bands, 68 irreducible k-points): 2 s on 4 vCPUs (Intel Xeon).", "Together these used 8.9 vCPU-minutes."]}}